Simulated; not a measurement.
{"formula": "Li4Ta3NbO12", "space_group": "R3", "property": "surface energy and band edges", "of": {"face": "(1 0 -1 10)", "terminations": ["2 O, with 2 Li at 0.28 Å and 2 Ta at 0.49 Å beneath it as cut", "2 O, with 2 O at 0.33 Å and TaNb at 0.42 Å beneath it as cut"]}, "method": {"name": "r²SCAN on a slab", "program": "dft"}, "notes": ["The slab's two sides differ, so its energy and stress are their means, and any pair of numbers is in the order of the terminations.", "The slab is bare and stoichiometric. A learned potential (PET-OMat) chose its cut.", "The values leave out spin–orbit coupling.", "The remaining notes are on the crystal's structure and ground state.", "In a wide-gap oxide of Ti, V, Nb, Ta, Mo or W, the gap in r²SCAN is typically 0 to 15% below the measured edge of absorption, by our tests."], "caution": "Some of these results are doubtful; see the notes after them.", "values": {"mean_surface_energy_J_per_m2": null, "ionisation_energy_eV": null, "electron_affinity_eV": null}, "structure": {"cell": {"a": 5.136, "c": 27.638}, "sites": [["Li", "3a", 0, 0, 0], ["Li", "3a", 0, 0, 0.2489], ["Li", "3a", 0, 0, 0.4987], ["Li", "3a", 0, 0, 0.7482], ["Ta", "3a", 0, 0, 0.1405], ["Ta", "3a", 0, 0, 0.3905], ["Ta", "3a", 0, 0, 0.8904], ["Nb", "3a", 0, 0, 0.6402], ["O", "9b", 0.0459, 0.7025, 0.3567], ["O", "9b", 0.0469, 0.3439, 0.1067], ["O", "9b", 0.0469, 0.3436, 0.6066], ["O", "9b", 0.0471, 0.703, 0.8567]], "relaxed_in": "r²SCAN", "starting_structure": "an ordered model of a disordered alloy, made by putting other elements into a structure from the Materials Project or the Crystallography Open Database and relaxing it with the learned potential PET-OMat", "slab": {"atoms": 160, "thickness_A": 18.8, "surface_cell": {"a": 5.14, "b": 17.46, "gamma": 90.0}}}, "ground_state": {"method": "r²SCAN", "program": "dft", "energy_above_hull_meV_per_atom": 1, "magnetic_order": "none"}, "notes_on_the_results": {"notes": ["As cut, the slab has an electric field inside, from a polar cut or from charge that passes between its sides, and it wasn't relaxed. Another termination of this face needn't have one. Such a field tilts a slab's levels, and makes its energy depend on its thickness. So its figures are unreliable, and none is given as a value.", "The cut breaks 11.2 Li–O (2.03 to 2.29 Å), 7.8 Ta–O (1.90 to 2.09 Å) and 3.3 Nb–O (1.90 to 2.09 Å) bonds per nm², for the two new faces together."], "on_the_method": {"known_error": "None applies, since it gives no value."}}, "run_times": {"this_property": ["The learned potential PET-OMat, first guess at the structure, which DFT may not use (20 atoms): 8 s on 4 vCPUs (AMD EPYC).", "The learned potential PET-OMat, screening and relaxations of candidate slabs, 7 runs: from 2.2 min (at most 128 atoms, 1 face) to 15 min (at most 128 atoms, 14 faces) on 16 vCPUs, summing to 43 min.", "r²SCAN single point, 24 runs: from 11 s (60 atoms, 3 k-points, cell with vacuum) to 11 min (160 atoms, 44 k-points, cell with vacuum) on 16 vCPUs (AMD EPYC), summing to 61 min.", "r²SCAN single point, 5 runs (20 atoms): from 17 s (56 k-points) to 25 s (72 k-points) on 4 vCPUs (AMD EPYC), summing to 1.9 min.", "r²SCAN relaxation in a fixed cell, 2 runs (8 k-points, cell with vacuum): 51 s (60 atoms, 9 steps) and 2.2 min (100 atoms, 11 steps) on 16 vCPUs (AMD EPYC).", "r²SCAN single point with band energies (100 atoms, 8 k-points, bands at 22 k-points, cell with vacuum): 1.9 min on 16 vCPUs (AMD EPYC).", "r²SCAN single point with band energies (20 atoms, 32 k-points, bands at 1 k-point): 8 s on 4 vCPUs (AMD EPYC).", "HSE06 single point with band energies (20 atoms, 32 k-points, bands at 4 k-points): 25 s on 16 vCPUs (AMD EPYC).", "HSE06 single point (60 atoms, 3 k-points, cell with vacuum): 6.6 min on 16 vCPUs (AMD EPYC).", "Together these used 31 vCPU-hours.", "These runs were for 7 cuts of its faces together."]}}